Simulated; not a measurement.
{"formula": "NiCuIn4", "space_group": "P4/mmm", "property": "relaxed structure and formation energy", "method": {"name": "r²SCAN", "program": "dft", "known_error": "On alloys and other crystals with few anions or none in our tests, it missed measured formation enthalpies by 0.05 eV per atom and volumes by 1.5% on average. Its competing phases and elements may have used any of our builds. Put on one zero, their energies agreed within 0.13 meV per atom in nine of ten, but about one magnetic run in fifty ended in another state."}, "notes": ["A learned potential took the relaxation's first steps, and DFT finished it. No distortion of lower symmetry was looked for, except any that an order of spins or orbitals brings, so the crystal may be unstable against one.", "The hull is built from a list of measured and predicted phases of these elements, in the same method. Most of those were relaxed by a learned potential and then loosely by DFT, which in a few left the potential's cell as it was.", "In our tests the cohesive energies of 22 transition metals missed by 0.4 eV per atom on average, and a compound carries its elements' errors in proportion.", "The states at the Fermi level are averaged over about 0.1 eV.", "The formation energy is relative to ferromagnetic fcc Ni, fcc Cu and tetragonal In.", "Our list of phases has no other structure of this formula, so none was compared."], "structure": {"cell": {"a": 4.396, "c": 6.234}, "sites": [["Ni", "1a", 0, 0, 0], ["Cu", "1d", 0.5, 0.5, 0.5], ["In", "4i", 0, 0.5, 0.2438]], "relaxed_in": "r²SCAN", "before_relaxation": {"source": "a guess, made by putting other elements into a known structure and scaling its cell", "space_group": "P4/mmm", "cell": {"a": 4.468, "c": 6.292}, "sites": [["Ni", "1a", 0, 0, 0], ["Cu", "1d", 0.5, 0.5, 0.5], ["In", "4i", 0, 0.5, 0.2538]]}}, "values": {"formation_energy_eV_per_atom": -0.137, "energy_above_hull_meV_per_atom": 0, "cohesive_energy_eV_per_atom": 3.16, "band_gap_eV": 0.0, "states_at_fermi_level_per_eV_per_atom": 0.35, "unenhanced_sommerfeld_coefficient_mJ_per_K2_per_mol_of_atoms": 0.84, "density_g_per_cm3": 8.01, "volume_Å3_per_atom": 20.08, "magnetic_order": "none", "dimensions_of_bonding": 3, "is_polar": false, "nearest_neighbours_Å": {"Ni–In": 2.67, "Cu–In": 2.72}, "neighbours": {"Ni": "8 In at 2.67 Å [cube]", "Cu": "8 In at 2.72 Å [cube]", "In": "2 Ni at 2.67 Å, 2 Cu at 2.72 Å and 6 In (1 at 3.04, 4 at 3.11 and 1 at 3.19 Å)"}, "lowest_mixture_of_other_formulas": [{"formula": "CuIn2", "space_group": "Fm-3m", "share_of_atoms": 0.5, "formation_energy_eV_per_atom": -0.078, "structure_is_by_analogy": true}, {"formula": "Ni3In7", "space_group": "Im-3m", "share_of_atoms": 0.333, "formation_energy_eV_per_atom": -0.183, "structure_is_from": "the Materials Project"}, {"formula": "Ni2In3", "space_group": "P-3m1", "share_of_atoms": 0.167, "formation_energy_eV_per_atom": -0.223, "structure_is_from": "the Materials Project"}], "energy_above_that_mixture_meV_per_atom": 0}, "notes_on_the_results": {"notes": ["No lower state came from starting with parallel or opposed spins."]}, "run_times": {"relaxation_and_ground_state": ["The learned potential PET-OMat, first guess at the structure, which DFT may not use (6 atoms): 11 s on 4 vCPUs (AMD EPYC).", "r²SCAN single point, 10 runs: from 7 s (6 atoms, 256 k-points, spin-polarised, light settings) to 28 s (12 atoms, 128 k-points, spin-polarised, light settings) on 4 vCPUs, summing to 2.3 min.", "r²SCAN relaxation (6 atoms, 294 k-points, 5 steps): 12 s on 4 vCPUs (AMD EPYC).", "r²SCAN relaxation (6 atoms, 720 k-points, 4 steps): 9 s on 16 vCPUs (Intel Xeon).", "r²SCAN single point with band energies (6 atoms, 392 k-points, bands at 186 k-points): 12 s on 4 vCPUs (AMD EPYC).", "Together these used 14 vCPU-minutes."]}}